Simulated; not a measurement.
{"formula": "C5H4BrNO", "space_group": "Pna2_1", "property": "band gap", "method": {"name": "HSE06, without phonons or spin–orbit coupling, but for the values that name the coupling", "program": "dft", "known_error": "In our tests on crystals of molecules or rare-gas atoms, HSE06's gap was 2 to 4.6 eV narrower than our G₀W₀'s and 3.8 narrower than one measured band gap, though 0.3 above one edge of absorption."}, "notes": ["HSE06's band edges were sought on its k-mesh, at points where the ground state's bands lie at or near their edges, and where its own levels pointed to a narrower gap. So a place that symmetry doesn't fix is usually taken from those bands, and is only rough.", "Coordinates of k are in the reciprocal axes of the conventional cell."], "structure": {"cell": {"a": 11.43, "b": 12.667, "c": 3.832}, "sites": [["C", "4a", 0.0586, 0.1108, 0], ["C", "4a", 0.1104, 0.2669, 0.259], ["C", "4a", 0.1745, 0.0858, 0.9348], ["C", "4a", 0.2305, 0.2499, 0.2077], ["C", "4a", 0.2391, 0.656, 0.5385], ["H", "4a", -0.0132, 0.0599, 0.923], ["H", "4a", 0.1093, 0.8004, 0.7591], ["H", "4a", 0.1475, 0.6392, 0.4898], ["H", "4a", 0.1975, 0.0122, 0.8078], ["O", "4a", 0.193, 0.8207, 0.8212], ["N", "4a", 0.0283, 0.2007, 0.1607], ["Br", "4a", 0.0613, 0.3943, 0.4776]], "relaxed_in": "r²SCAN+rVV10", "starting_structure": "a measured one from the Crystallography Open Database"}, "values": {"band_gap_eV": 4.45, "gap_type": "indirect, but nearly direct", "valence_top_at": "near k = (0.33, 0.44, 0.33)", "conduction_bottom_at": "zone-boundary point k = (0, 0, 0.5)", "least_direct_gap_eV": 4.46, "least_direct_gap_at": "zone-boundary point k = (0, 0, 0.5)", "band_gap_with_spin_orbit_eV": 4.45}, "ground_state": {"method": "r²SCAN+rVV10", "program": "dft", "energy_above_hull_meV_per_atom": 320, "band_gap_eV": 3.61, "magnetic_order": "none"}, "notes_on_the_results": {"notes": ["Spin–orbit coupling doesn't change the gap in r²SCAN on this structure, and so is taken not to change HSE06's."]}, "run_times": {"this_property": ["HSE06 single point with band energies (48 atoms, 12 k-points, bands at 5 k-points): 82 s on 16 vCPUs (Intel Xeon).", "r²SCAN single point (48 atoms, 20 k-points): 24 s on 4 vCPUs (Intel Xeon).", "r²SCAN single point (48 atoms, 84 k-points): 26 s on 16 vCPUs (Intel Xeon).", "r²SCAN single point with band energies, 3 runs (48 atoms, 20 k-points): from 17 s (bands at 6 k-points) to 50 s (bands at 60 k-points) on 16 vCPUs (Intel Xeon), summing to 91 s.", "r²SCAN+SOC single point with band energies (48 atoms, 20 k-points, with a search for the band edges over many further k-points): 2.8 min on 16 vCPUs (Intel Xeon).", "Together these used 99 vCPU-minutes.", "Of these, the runs added for a study of the band edges with spin–orbit coupling (methods run: r²SCAN, r²SCAN+SOC) used 77 vCPU-minutes.", "A calculation may also rest on runs that weren't added for it."]}}